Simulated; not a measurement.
{"formula": "NaTlCl4", "space_group": "I4_1/a", "property": "refractive index and optical absorption", "method": {"name": "r²SCAN+rVV10 by independent particles, moved to HSE06's gap, without excitons, local fields, phonons or spin–orbit coupling", "program": "dft", "known_error": "In our tests on 54 crystals with direct gaps over 1.2 eV, it missed the refractive index measured below the gap by 3% on average, while Abbe numbers were about a quarter too high, and absorption near the edge was often only half the measured."}, "notes": ["If p, d or f levels of Tl form a band edge, spin–orbit coupling mixes them, which can shrink the spread between polarisations.", "The onsets share the error of HSE06's gap. In our tests on 150 semiconductors to which it gave 1 to 4 eV, HSE06 missed the measured gap by 0.3 eV on average, and was up to about 1 eV too narrow in ionic ones.", "The remaining notes are on the crystal's structure and ground state.", "The gap of a halide in r²SCAN+rVV10 is typically 25 to 35% too narrow, by our tests."], "caution": "The crystal's structure or ground state is in some doubt; see the notes after the results.", "values": {"refractive_index_at_long_wavelengths": 1.88, "electronic_permittivity": 3.55, "refractive_index_at_589_nm": 1.96, "refractive_index_at_589_nm_by_polarisation": {"across c": 1.99, "along c": 1.9}, "birefringence_at_long_wavelengths": 0.076, "birefringence_at_589_nm": 0.087, "abbe_number": 15, "onset_of_direct_absorption_at_1_per_μm_eV": 3.36, "onset_above_band_gap_eV": 0.02, "onset_of_direct_absorption_at_10_per_μm_eV": 3.82, "direct_absorption_at_589_nm_per_μm": 0, "efficiency_of_an_ideal_solar_cell_0.5_μm_thick_by_direct_absorption_percent": 1.9}, "structure": {"origin_choice": 2, "cell": {"a": 6.544, "c": 14.492}, "sites": [["Na", "4a", 0, 0.25, 0.125], ["Tl", "4b", 0, 0.25, 0.625], ["Cl", "16f", 0.1907, 0.0132, 0.2887]], "relaxed_in": "r²SCAN+rVV10", "starting_structure": "a calculated one from the Alexandria database"}, "ground_state": {"method": "r²SCAN+rVV10", "program": "dft", "energy_above_hull_meV_per_atom": 10, "magnetic_order": "none"}, "notes_on_the_results": {"notes": ["Every transition is moved up by 0.89 eV, which makes the least direct gap 3.34 eV, as in HSE06. That is also its band gap.", "The transition across r²SCAN+rVV10's least direct gap, at Γ, is allowed: its Kane energy 2|p|²/m is 1.41 eV, as a mean over polarisations (2.1 across c and 0.00 along c). That is summed over the 2 transitions within about 0.03 eV of the lowest.", "Some polarisation reaches 1 per μm at 3.35 eV, and at 3.48 eV all of them do, a spread of 0.13 eV. By axis, it is first reached at 3.35 eV across c and 3.48 eV along c.", "Up to 10 eV, the mean ε₂, smoothed by 0.1 eV, has peaks of 4.4 at 4.5 eV, 1.9 at 5.9 eV and 4.6 at 8.8 eV.", "The remaining notes are on the crystal's structure and ground state.", "Learned potentials relaxed some other structures of this formula and put them higher, and DFT didn't calculate them, so one may still be lower."]}, "run_times": {"this_property": ["HSE06 single point with band energies (12 atoms, 32 k-points, bands at 3 k-points): 23 s on 16 vCPUs (Intel Xeon).", "r²SCAN+rVV10 single point with independent-particle optics (12 atoms, 75 k-points, 107 bands, k·p interpolation between the k-points): 61 s on 4 vCPUs (Intel Xeon).", "r²SCAN+rVV10 single point with independent-particle optics (12 atoms, 75 k-points, 1 k-point for the optics, 22 empty bands): 39 s on 4 vCPUs (Intel Xeon).", "Together these used 13 vCPU-minutes."]}}